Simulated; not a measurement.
{"material": "amorphous Nb₀.₉Er₀.₁O₁.₇₅N₀.₄₄ on 4H-SiC", "family": "amorphous insulators on GaN and silicon carbide", "design": {"channel": "4H-SiC", "host": "Nb", "guest": "Er", "share": 0.1, "nitrogen": 0.2}, "what": "one cell of amorphous Nb₀.₉Er₀.₁O₁.₇₅N₀.₄₄", "formula": "Er3Nb29N14O56", "method": "Quenched from the melt with the learned potential PET-MAD, which also gave the vibrations, and relaxed with its cell in r²SCAN (our DFT code). The gap with vibrations is from one snapshot, so its difference from the gap at rest is noisy. A gap is at Γ. It passes over one filled level for every 20 anions, and up to as many empty ones that are spread over fewer than ten atoms. The optical permittivity is from r²SCAN in VASP.", "check_against_measurements": {"summary": "Barriers for holes were compared with 18 photoemission values from three groups, mostly of simple oxides on GaN. A change of insulator within one group's values was 0.63 eV off, against 1.03 eV for predicting no change, but among the metal oxides alone it was hardly better than predicting no change. Barriers for electrons failed the same check (1.6 eV off, no better than no change), and oxynitrides, the interface's own dipole and the other properties are unchecked.", "properties": {"barrier for holes": {"bar": "missed, with an error in a change of 0.63 eV, where 0.5 was allowed and predicting no change gives 1.03", "least_change_taken_as_resolved": "0.65 eV"}}, "failed": {"barrier for electrons": "an error in a change of 1.63 eV, against a bar of 0.50 and 1.60 for predicting no change"}}, "known_limit": "Against 12 measured cases on GaN and SiC, ten of this method's conduction edges were within about 0.8 eV, as often high as low. MgO's was about 3 eV too low, and that of an oxide of Al and Ti 1.5 eV too high. So a change in the barrier for electrons between insulators was no better than predicting none. Where our DFT code holds a lanthanide's 4f shell in the core, it uses pslibrary's PAW files with an added f projector. That projector was set by agreement with VASP, so a repeat in VASP isn't wholly independent.", "caveats": ["The learned potential treated Er as Y. DFT has Er with its 4f shell in the core, so the edges leave out any 4f levels.", "By our own rule, a cell is partly crystallised if its cations' strongest Bragg peak is over half a perfect crystal's. Glassy ones have 0.15 to 0.4 of it, and some lie between.", "The hybrid's gaps of these glasses can miss those of real films by about 2 eV either way. Silica's is 9.9 eV against a measured 8.9 (Afanas'ev and Stesmans, 2000), and MgO's barriers on GaN are 2.3 eV for holes and 0.1 for electrons, against a measured 1.2 and 2.8 (Supardan and colleagues, 2019)."], "quench_ps": 14.1, "partly_crystallised": false, "gap_ev": {"r2scan": 2.788, "hse06": 3.617, "dielectric_dependent_pbe0": 4.118, "dielectric_dependent_pbe0_with_vibrations": 3.993}, "cations": {"Er": {"anions_around": 6.333, "median_bond_angstrom": 2.28}, "Nb": {"anions_around": 5.207, "median_bond_angstrom": 1.97}}, "largest_force_left_ev_angstrom": 0.053, "structure_from_learned_potential": {"lattice_angstrom": [[11.961, 0.0, 0.0], [0.0, 11.961, 0.0], [0.0, 0.0, 11.961]], "sites_fractional": [["Er", 0.755, 0.6295, 0.7966], ["O", 0.0767, 0.4792, 0.3482], ["Nb", 0.0066, 0.7632, 0.7462], ["O", 0.8794, 0.299, 0.7982], ["Nb", 0.3275, 0.6466, 0.1496], ["O", 0.1758, 0.9281, 0.0372], ["N", 0.9197, 0.051, 0.8988], ["Nb", 0.4236, 0.1637, 0.0861], ["O", 0.3576, 0.6194, 0.9994], ["O", 0.3284, 0.5793, 0.4778], ["N", 0.7833, 0.0919, 0.2243], ["Nb", 0.2375, 0.4809, 0.396], ["O", 0.4922, 0.135, 0.4414], ["N", 0.64, 0.6755, 0.9599], ["O", 0.5415, 0.6875, 0.496], ["Nb", 0.9647, 0.5717, 0.5331], ["Nb", 0.1199, 0.8406, 0.1552], ["Nb", 0.9406, 0.63, 0.0497], ["Er", 0.5154, 0.5594, 0.3749], ["Nb", 0.6195, 0.9647, 0.6889], ["O", 0.6508, 0.055, 0.5502], ["O", 0.5498, 0.6424, 0.7534], ["O", 0.1362, 0.6616, 0.7355], ["O", 0.0518, 0.3072, 0.9168], ["O", 0.4877, 0.9006, 0.6075], ["O", 0.8539, 0.8108, 0.8096], ["N", 0.8882, 0.4409, 0.5066], ["O", 0.8279, 0.8629, 0.2827], ["O", 0.2848, 0.1488, 0.6394], ["Nb", 0.7353, 0.3423, 0.7891], ["N", 0.3011, 0.4741, 0.7119], ["O", 0.8113, 0.6917, 0.1175], ["Nb", 0.3011, 0.1148, 0.799], ["Nb", 0.8147, 0.1139, 0.5616], ["O", 0.9438, 0.1667, 0.6411], ["O", 0.2246, 0.3538, 0.4859], ["O", 0.6291, 0.9548, 0.8551], ["Nb", 0.549, 0.1861, 0.5909], ["Nb", 0.5689, 0.9034, 0.0071], ["O", 0.733, 0.3141, 0.1237], ["Nb", 0.7612, 0.2322, 0.2766], ["O", 0.6356, 0.4457, 0.4475], ["N", 0.5055, 0.0349, 0.0637], ["Nb", 0.7445, 0.3834, 0.5314], ["O", 0.376, 0.1842, 0.2383], ["O", 0.264, 0.3873, 0.9719], ["N", 0.4408, 0.3054, 0.5442], ["O", 0.083, 0.873, 0.3031], ["Nb", 0.6554, 0.6656, 0.1512], ["Nb", 0.8056, 0.9557, 0.8532], ["O", 0.1274, 0.308, 0.694], ["O", 0.9473, 0.4837, 0.1094], ["N", 0.136, 0.1067, 0.8254], ["O", 0.7322, 0.4637, 0.9079], ["O", 0.879, 0.0104, 0.4767], ["Nb", 0.0164, 0.4007, 0.2261], ["O", 0.253, 0.5442, 0.2403], ["O", 0.0895, 0.1261, 0.0526], ["O", 0.6679, 0.6343, 0.2967], ["Nb", 0.3605, 0.4143, 0.8565], ["Nb", 0.5027, 0.6533, 0.9054], ["N", 0.0681, 0.7014, 0.1], ["N", 0.375, 0.2762, 0.7864], ["O", 0.4987, 0.4757, 0.9046], ["O", 0.7307, 0.4716, 0.6852], ["O", 0.9287, 0.633, 0.8967], ["O", 0.0117, 0.8283, 0.6113], ["O", 0.302, 0.1659, 0.9835], ["Nb", 0.1545, 0.2639, 0.0218], ["O", 0.9244, 0.6735, 0.4293], ["Nb", 0.0688, 0.0074, 0.9389], ["Er", 0.953, 0.852, 0.4232], ["O", 0.274, 0.7876, 0.1852], ["Nb", 0.8281, 0.9513, 0.1619], ["N", 0.6854, 0.2618, 0.6458], ["Nb", 0.3047, 0.3069, 0.6255], ["O", 0.7434, 0.9275, 0.0224], ["O", 0.9101, 0.2963, 0.2678], ["O", 0.3562, 0.9846, 0.8225], ["Nb", 0.0277, 0.2256, 0.7676], ["O", 0.4616, 0.8117, 0.9377], ["O", 0.5149, 0.0999, 0.7127], ["Nb", 0.4564, 0.2596, 0.3554], ["O", 0.659, 0.8067, 0.6815], ["O", 0.0683, 0.8668, 0.8448], ["O", 0.3876, 0.4102, 0.3457], ["N", 0.7726, 0.2345, 0.4442], ["O", 0.5955, 0.8168, 0.1398], ["O", 0.1313, 0.5625, 0.5307], ["N", 0.7785, 0.017, 0.7088], ["Nb", 0.6413, 0.3812, 0.0231], ["O", 0.5926, 0.2757, 0.2907], ["O", 0.4674, 0.6415, 0.2107], ["Nb", 0.511, 0.7489, 0.6276], ["O", 0.5027, 0.2933, 0.0589], ["O", 0.6182, 0.5124, 0.1094], ["N", 0.1347, 0.3282, 0.1645], ["O", 0.6482, 0.2697, 0.8958], ["O", 0.3546, 0.7161, 0.6625], ["O", 0.9729, 0.9339, 0.1053], ["Nb", 0.2482, 0.6039, 0.6415], ["O", 0.9089, 0.631, 0.6711]]}, "structure_after_r2scan": {"lattice_angstrom": [[11.828, -0.016, 0.324], [-0.016, 12.277, -0.266], [0.324, -0.266, 11.488]], "sites_fractional": [["Er", 0.7758, 0.6159, 0.8065], ["O", 0.0771, 0.4795, 0.3542], ["Nb", 0.0113, 0.7632, 0.7392], ["O", 0.8609, 0.2805, 0.7909], ["Nb", 0.3326, 0.6547, 0.1487], ["O", 0.1813, 0.9354, 0.0302], ["N", 0.9196, 0.0497, 0.8961], ["Nb", 0.4232, 0.1679, 0.0885], ["O", 0.3621, 0.6137, 0.9927], ["O", 0.3442, 0.5663, 0.4839], ["N", 0.7915, 0.086, 0.2312], ["Nb", 0.2428, 0.4769, 0.3933], ["O", 0.4754, 0.1404, 0.4596], ["N", 0.6348, 0.659, 0.969], ["O", 0.5188, 0.6968, 0.4777], ["Nb", 0.9763, 0.5678, 0.5095], ["Nb", 0.1285, 0.8486, 0.1508], ["Nb", 0.9519, 0.6313, 0.0512], ["Er", 0.5183, 0.5527, 0.3657], ["Nb", 0.6085, 0.9739, 0.6825], ["O", 0.6339, 0.0758, 0.564], ["O", 0.6063, 0.6722, 0.7456], ["O", 0.1504, 0.6768, 0.7295], ["O", 0.034, 0.3061, 0.9235], ["O", 0.467, 0.886, 0.6558], ["O", 0.8456, 0.8042, 0.7973], ["N", 0.8798, 0.4501, 0.4865], ["O", 0.8252, 0.8592, 0.2835], ["O", 0.282, 0.1503, 0.6366], ["Nb", 0.7223, 0.3423, 0.7974], ["N", 0.2771, 0.4604, 0.7161], ["O", 0.8146, 0.6947, 0.1109], ["Nb", 0.3123, 0.1025, 0.7939], ["Nb", 0.8117, 0.1098, 0.5657], ["O", 0.95, 0.1471, 0.6362], ["O", 0.218, 0.3459, 0.469], ["O", 0.626, 0.935, 0.8507], ["Nb", 0.5134, 0.2032, 0.6183], ["Nb", 0.5684, 0.9034, 0.0138], ["O", 0.7433, 0.3105, 0.1349], ["Nb", 0.7671, 0.2258, 0.2869], ["O", 0.6333, 0.4509, 0.4504], ["N", 0.5085, 0.041, 0.064], ["Nb", 0.7398, 0.3899, 0.5335], ["O", 0.3664, 0.1776, 0.245], ["O", 0.2686, 0.3707, 0.9615], ["N", 0.4239, 0.318, 0.5346], ["O", 0.0797, 0.8869, 0.3027], ["Nb", 0.6555, 0.6752, 0.1579], ["Nb", 0.8057, 0.9514, 0.848], ["O", 0.1098, 0.3017, 0.684], ["O", 0.9567, 0.4909, 0.1127], ["N", 0.1387, 0.1261, 0.8354], ["O", 0.7373, 0.4571, 0.9251], ["O", 0.8616, 0.9997, 0.4744], ["Nb", 0.0158, 0.401, 0.2265], ["O", 0.2577, 0.5566, 0.2452], ["O", 0.0849, 0.1276, 0.0637], ["O", 0.6728, 0.6442, 0.3049], ["Nb", 0.3681, 0.4109, 0.8427], ["Nb", 0.5091, 0.6557, 0.8918], ["N", 0.0764, 0.7083, 0.0991], ["N", 0.3967, 0.2799, 0.759], ["O", 0.5037, 0.4899, 0.8636], ["O", 0.7433, 0.4695, 0.6936], ["O", 0.9429, 0.6368, 0.8914], ["O", 0.0157, 0.8262, 0.6014], ["O", 0.3125, 0.1612, 0.9734], ["Nb", 0.1497, 0.2565, 0.008], ["O", 0.9407, 0.6723, 0.4124], ["Nb", 0.0691, 0.0135, 0.9396], ["Er", 0.947, 0.8474, 0.4219], ["O", 0.2804, 0.796, 0.1799], ["Nb", 0.8278, 0.9458, 0.1627], ["N", 0.6453, 0.2831, 0.6541], ["Nb", 0.2812, 0.3076, 0.6194], ["O", 0.7433, 0.9287, 0.0181], ["O", 0.9149, 0.2922, 0.2672], ["O", 0.303, 0.9649, 0.805], ["Nb", 0.0183, 0.2164, 0.7699], ["O", 0.4625, 0.8078, 0.9497], ["O", 0.4871, 0.0903, 0.7376], ["Nb", 0.4517, 0.2564, 0.3633], ["O", 0.6701, 0.84, 0.6123], ["O", 0.0595, 0.8712, 0.8428], ["O", 0.3937, 0.4085, 0.3327], ["N", 0.7777, 0.2358, 0.4593], ["O", 0.6045, 0.8252, 0.1498], ["O", 0.1455, 0.5608, 0.5301], ["N", 0.7678, 0.0298, 0.7164], ["Nb", 0.6456, 0.3798, 0.0507], ["O", 0.5975, 0.2607, 0.3018], ["O", 0.4718, 0.6546, 0.211], ["Nb", 0.5324, 0.7511, 0.6224], ["O", 0.499, 0.3019, 0.0836], ["O", 0.6168, 0.5096, 0.1384], ["N", 0.1388, 0.3312, 0.1588], ["O", 0.6332, 0.275, 0.9098], ["O", 0.3944, 0.6723, 0.6989], ["O", 0.9748, 0.9309, 0.0973], ["Nb", 0.2663, 0.5971, 0.6474], ["O", 0.9234, 0.6265, 0.6606]]}, "run_times": ["r²SCAN and HSE06 on the channel's crystal in our DFT code (8 atoms): 8 s on 16 vCPUs (Intel Xeon).", "melt, quench and vibrations of the glass with PET-MAD, 6 runs (102 atoms): 1,256 to 2,113 s each on 4 vCPUs (AMD EPYC).", "r²SCAN relaxation of the glass in our DFT code, 6 runs (102 atoms): 345 to 819 s each on 16 vCPUs (Intel Xeon).", "levels of the glass in our DFT code, once with HSE06 and twice with dielectric-dependent PBE0, 6 runs (102 atoms): 449 to 739 s each on 16 vCPUs (Intel Xeon).", "melt and quench of the insulator on the channel with PET-MAD, 10 runs (274 atoms): 526 to 1,353 s each on 16 vCPUs (AMD EPYC, Intel Xeon).", "r²SCAN relaxation of the stack in our DFT code, 10 runs (370 atoms): 293 to 1,108 s each on 16 vCPUs (Intel Xeon)."]}